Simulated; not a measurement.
{"series": "Guests put into the same voids of amorphous Ti₄₇N₃₃O₂₀, in which only the guest changes", "guest": "Li", "host": "amorphous Ti₄₇N₃₃O₂₀", "what": "One extra Li atom, put in turn into each cell's roomiest void and the roomiest that lies 4.5 Å or more from that, and the lowest way that was found out of the place in which it comes to rest. That can be the site of a host atom, which it has pushed away. These are single hops, often uphill or with neighbours moving too, and not a path across the film.", "method": "Plane-wave PAW DFT in our DFT code, in neutral cells at the host's own lattice, with a Gaussian smearing of 0.1 eV and no vibrational terms. r²SCAN relaxed the atoms to about 0.025 eV/Å, and ran climbing-image elastic bands to 0.06, at the one k-point (¼, ¼, ¼) and without the program's default test that a top has only one unstable direction. Its energies are single points with a search for lower electronic states, on a shifted 2×2×2 mesh, with a smooth cutoff centred on 540 eV, and are extrapolated to no smearing. PBEsol and RPBE have the same structures, scaled to the host's volume in that functional, with no relaxation or search of their own, so a very low barrier can come out negative. They start from r²SCAN's state, or for a foreign guest from V to Ni afresh, with a moment on it.", "search": "The learned potential PET-MAD-S 1.6 let the guest fall, up to six times, to any lower state that it found within 2 Å or behind a barrier under 0.3 eV. It then pulled it in up to 16 directions until it rested in a well 2 Å or more away, and relaxed up to six of those paths. r²SCAN ran up to four of the lowest. From r²SCAN's start, another learned potential then made bands to up to 32 points around the guest, and r²SCAN ran up to three of the lowest. Where r²SCAN met a lower start, both searches proposed again from there, for up to six rounds in all. r²SCAN's lowest band from the last start that moves the guest 1.8 Å or more is given, with any that ends in a well preferred. In 1 of the voids a like guest's result pointed to a much lower path or site, so its path, or its whole structure with this guest in its place, was tried too, with more rounds from any lower start. ", "definitions": "The solution energy is the cell's with the guest, less the host's and that of an atom of the guest's element. Where the host relaxed to a lower state once the guest was taken out, that state is the reference (host_settled_by_eV). The barrier is the path's top over its start, and the top over the element is the sum of those two. Any settling of the glass along the path counts in its top and end. An element's reference is its crystal, relaxed in each functional: body-centred cubic Li. A rate is (kT/h) exp(−barrier/kT), with that prefactor assumed, for a guest that is already at the start. It ignores the hop back, and so is no rate of diffusion. Neighbours lie within 0.45 Å of the sum of the two covalent radii. Charges and volumes are Bader's, and are null where the program warned of unstable basins at or beside the guest, and for Be, whose charges proved erratic. Moments are Hirshfeld's, and in a host that is otherwise no magnet a small one on the cell alone may be an artefact. atoms_near lists those within 3.6 Å of the guest, by their x, y and z from it in Å. band is at the one k-point, and gives each image's distance of the guest from its start in Å, and its energy in eV. Of the other bands, an unfinished one was usually stopped as too high, so its top is no saddle, and one to no well ends under 0.05 eV below its top. band's_warnings are the program's own codes. estimated_change_at_a_relaxed_volume_eV comes from the pressures and the bulk modulus, and isn't included in any value.", "lab_check": "This missed its check. It rests on three loose measurements of Cu's activation energy, with a mark of 25% on average. The last probably includes the energy of solution, and our mean top over the element is 58% under it. We found no value that we could use for amorphous Ta–N, Ta–Si–N, Ti–Si–N, W–N or a carbide. In 32 scored cases in metallic glasses the same barrier was on average 53% off, and too low in all. So these single hops' barriers and rates shouldn't be taken for those of long-range diffusion. No solution energy was checked.", "known_errors": "Sites differ, so in nitrides and carbides a case's mean solution energy has a standard error of about 0.24 eV (34% of its typical size), and its mean barrier one of 0.23 eV (18%). In other hosts those are 0.16 eV (26%) and 0.18 eV (16%). A missed path leaves a barrier too high, and a missed site leaves a solution energy too high and usually its barrier too low. A settling of the glass that no run exposed counts as binding, and leaves a solution energy too low. The later rounds of the search lowered the first round's top by over 0.1 eV in 161 of 791 voids. In 5% of hops the motion across the top is chiefly the host's, so the barrier of the guest's own step may differ. In 15 cases, a search twice as hard from another seed moved 90 solution energies by a mean of 0.24 eV (31% of their mean size): 22 down and 14 up by over 0.1 eV, and at worst by 2.0. It moved 88 barriers by a mean of 0.29 eV (22% of their mean size): 22 down and 24 up by over 0.1 eV, and at worst by 2.5. It moved those 15 cases' mean barriers by a mean of 0.16 eV (12% of their mean size). Going from the one k-point to the mesh moved 1309 barriers of voids and vacancies by a mean of 0.05 eV (5% of their mean size), and a 3×3×3 mesh then moved 16 voids' barriers by a mean of 0.02 eV (1% of their mean size). VASP's r²SCAN, on the same structures, differed from 23 barriers by a mean of 0.005 eV (0.5% of their mean size). The test of a top's order left 13 voids' barriers unchanged, 12 of them in metallic glasses. Three more, in trial cells of nitrides, gave no comparison, as the repeat found a lower start. No larger cell was tried.", "the_host": {"cells": "3 periodic cells with no surface, chosen from four or five for a low energy and no strong Bragg peak, though so small a cell can be partly ordered or demixed. Learned potentials quenched them from the melt (NEP89, under 1 GPa, at about 400 K/ps; PET-MAD-S 1.6 at about 700 K/ps), with springs to keep hot anions from pairing. The learned PET-MAD-S 1.6 annealed each briefly and kept whichever of 400 or more local disturbances, swaps of unlike atoms among them, lowered it, and r²SCAN relaxed it to about zero stress. Such a glass can still settle further, and a deposited film can be more porous, less pure or crystalline.", "atoms_in_a_cell": {"N": 40, "O": 24, "Ti": 56}, "in_r²SCAN_without_spin": {"density_g_cm3": 4.66, "one_cell's_rough_bulk_modulus_GPa": 180, "states_at_the_Fermi_level_per_eV_and_atom": 0.39, "mean_Bader_charges_e": {"N": -1.72, "O": -1.32, "Ti": 1.79}}}, "over_the_voids": {"solution_energy_eV": {"count": 6, "mean": {"r²SCAN": -0.7, "PBEsol": -0.84, "RPBE": -0.54}, "r²SCAN's_range": [-1.24, -0.08], "r²SCAN's_standard_error": 0.17, "methods'_agreement_beyond_0.05_eV": {"on_each_member's_sign": {"agree": 6, "disagree": 0}, "on_each_pair's_order": {"agree": 14, "disagree": 0, "too_close_to_tell": 1}}}, "barrier_eV": {"count": 6, "mean": {"r²SCAN": 0.75, "PBEsol": 0.74, "RPBE": 0.73}, "r²SCAN's_range": [0.4, 1.29], "r²SCAN's_standard_error": 0.14, "methods'_agreement_beyond_0.05_eV": {"on_each_member's_sign": {"agree": 6, "disagree": 0}, "on_each_pair's_order": {"agree": 12, "disagree": 1, "too_close_to_tell": 2}}}, "top_over_the_element_eV": {"count": 6, "mean": {"r²SCAN": 0.05, "PBEsol": -0.1, "RPBE": 0.18}, "r²SCAN's_range": [-0.3, 0.49], "r²SCAN's_standard_error": 0.13, "methods'_agreement_beyond_0.05_eV": {"on_each_member's_sign": {"agree": 3, "disagree": 2, "too_close_to_tell": 1}, "on_each_pair's_order": {"agree": 15, "disagree": 0}}}}, "voids": [{"cell": 1, "doubts": ["Some of these results are doubtful; see the notes after them."], "solution_energy_eV": {"r²SCAN": -1.01, "PBEsol": -1.16, "RPBE": -0.73}, "barrier_eV": {"r²SCAN": 1.29, "PBEsol": 1.34, "RPBE": 1.12}, "top_over_the_element_eV": {"r²SCAN": 0.28, "PBEsol": 0.18, "RPBE": 0.39}, "end_over_start_eV": {"r²SCAN": 1.21, "PBEsol": 1.39, "RPBE": 0.97}, "log10_of_the_hop's_rate_per_s": {"100 °C": {"r²SCAN": -4.5, "PBEsol": -5.2, "RPBE": -2.3, "spread": 2.9}, "400 °C": {"r²SCAN": 3.5, "PBEsol": 3.1, "RPBE": 4.7, "spread": 1.6}}, "host_settled_by_eV": {"r²SCAN": 0.35}, "in_r²SCAN": {"start's_distance_from_the_void_Å": 0.9, "at_the_start": {"neighbours": {"N": {"count": 3, "shortest_Å": 1.95, "mean_Å": 2.1}, "O": {"count": 1, "shortest_Å": 2.04, "mean_Å": 2.04}, "Ti": {"count": 7, "shortest_Å": 2.66, "mean_Å": 2.86}}, "charge_e": 0.87, "volume_Å³": 3.0, "moment_μB": 0.0, "cell's_moment_μB": 0.6, "atoms_near": "N -0.92 1.31 1.11; N -0.56 -1.61 -1.05; O -0.27 1.28 -1.56; N 0.66 -1.17 1.91; Ti -0.21 0.48 2.61; Ti -1.09 -0.31 -2.44; Ti -0.28 -2.60 0.76; Ti 1.78 1.18 -1.85; Ti 1.43 -2.03 -1.54; Ti -0.19 2.95 0.06; Ti -2.59 -1.91 -0.61; O 1.51 1.45 2.56; N 1.40 -0.54 -3.01; Ti -2.77 1.77 0.77; N -2.95 -0.12 -1.67; N -2.19 -2.33 1.23; Ti 2.39 -2.00 1.70; N 3.23 1.44 -0.48"}, "host_atoms_displaced_over_1_Å_at_the_start": {"N": 3, "Ti": 1}, "rise_in_the_cell's_pressure_on_insertion_GPa": -0.4, "estimated_change_at_a_relaxed_volume_eV": {"solution_energy": -0.04, "barrier": 0.11}, "at_the_top": {"neighbours": {"N": {"count": 3, "shortest_Å": 1.91, "mean_Å": 1.97}, "O": {"count": 1, "shortest_Å": 1.78, "mean_Å": 1.78}, "Ti": {"count": 7, "shortest_Å": 2.41, "mean_Å": 2.76}}, "charge_e": 0.85, "volume_Å³": 2.6, "moment_μB": 0.0, "cell's_moment_μB": 1.2, "atoms_near": "O -1.68 0.54 -0.25; N -0.17 -1.89 -0.19; N 0.99 1.64 -0.39; N 0.25 -0.02 2.01; Ti 1.93 0.92 1.13; Ti -1.13 -1.28 1.83; Ti -0.85 2.25 -0.84; Ti -0.55 -1.61 -2.12; Ti 1.82 -1.99 -0.61; N 2.72 -0.78 0.57; Ti -2.44 1.35 1.41; Ti -2.43 0.37 -2.09; N 1.43 -1.44 -2.58; N -0.88 0.14 -3.18; O -2.91 -0.50 1.91; N -1.49 3.14 0.72; O -2.60 -1.76 -1.70"}, "moving_most_across_the_top": "Ti, 2.5 Å from the guest", "at_the_end": {"neighbours": {"N": {"count": 3, "shortest_Å": 1.91, "mean_Å": 1.99}, "O": {"count": 1, "shortest_Å": 1.78, "mean_Å": 1.78}, "Ti": {"count": 7, "shortest_Å": 2.48, "mean_Å": 2.81}}, "charge_e": 0.85, "volume_Å³": 2.6, "moment_μB": 0.0, "cell's_moment_μB": 0.4}, "jump_Å": 2.77, "neighbours_left_behind": 7, "other_atoms_that_moved_over_1_Å": [], "band": [[0.0, 0.0], [0.1, 0.17], [0.4, 0.1], [1.1, 0.29], [1.6, 0.76], [2.0, 0.93], [2.3, 1.14], [2.6, 1.34], [2.8, 1.26]], "other_bands'_tops_eV": ["2.09", "1.11 (to no well)", "1.12 (to no well)", "2.30 (unfinished)"], "moved_with_spin": false, "rise_in_the_cell's_pressure_from_start_to_top_GPa": 1.37}, "notes_on_the_results": {"doubts": ["The host settled by 0.3 eV around this guest, so its cell is no longer quite the one that other guests met."]}}, {"cell": 1, "solution_energy_eV": {"r²SCAN": -0.33, "PBEsol": -0.48, "RPBE": -0.16}, "barrier_eV": {"r²SCAN": 0.48, "PBEsol": 0.42, "RPBE": 0.38}, "top_over_the_element_eV": {"r²SCAN": 0.15, "PBEsol": -0.07, "RPBE": 0.22}, "end_over_start_eV": {"r²SCAN": -0.56, "PBEsol": -0.53, "RPBE": -0.53}, "log10_of_the_hop's_rate_per_s": {"100 °C": {"r²SCAN": 6.4, "PBEsol": 7.3, "RPBE": 7.7, "spread": 1.3}, "400 °C": {"r²SCAN": 9.5, "PBEsol": 10.0, "RPBE": 10.3, "spread": 0.8}}, "in_r²SCAN": {"start's_distance_from_the_void_Å": 0.5, "at_the_start": {"neighbours": {"N": {"count": 2, "shortest_Å": 2.02, "mean_Å": 2.03}, "O": {"count": 2, "shortest_Å": 2.0, "mean_Å": 2.16}, "Ti": {"count": 8, "shortest_Å": 2.59, "mean_Å": 2.85}}, "charge_e": 0.87, "volume_Å³": 3.0, "moment_μB": 0.0, "cell's_moment_μB": 1.4, "atoms_near": "O -0.52 0.94 1.69; N 0.43 -1.36 -1.44; N -1.67 0.60 -1.01; O 1.78 -0.58 1.36; Ti 1.86 -1.78 -0.29; N 1.36 1.85 -1.24; Ti 1.50 1.26 1.79; Ti -0.51 2.15 -1.62; Ti -2.12 1.63 0.65; Ti -0.94 -0.43 -2.58; N 0.43 -2.74 0.88; Ti -2.78 -1.04 -0.25; Ti -0.71 -2.83 -0.74; Ti -1.63 -0.20 2.89; O -1.14 3.20 0.04; N -3.06 -0.01 1.49; O 3.24 -0.59 -0.97; O -2.10 -1.95 -1.95"}, "host_atoms_displaced_over_1_Å_at_the_start": {}, "rise_in_the_cell's_pressure_on_insertion_GPa": 0.21, "estimated_change_at_a_relaxed_volume_eV": {"solution_energy": 0.0, "barrier": -0.01}, "at_the_top": {"neighbours": {"N": {"count": 2, "shortest_Å": 1.83, "mean_Å": 1.85}, "O": {"count": 1, "shortest_Å": 1.88, "mean_Å": 1.88}, "Ti": {"count": 6, "shortest_Å": 2.34, "mean_Å": 2.66}}, "charge_e": 0.84, "volume_Å³": 2.8, "moment_μB": 0.0, "cell's_moment_μB": 1.2, "atoms_near": "N -0.91 -1.59 -0.13; N 0.11 1.87 -0.07; O 1.75 -0.61 0.29; Ti 0.50 -1.99 1.11; Ti 2.02 1.39 0.43; Ti 0.30 1.19 -2.21; Ti -2.24 -0.58 -1.32; Ti -1.83 2.02 -0.35; O 0.52 -0.79 2.73; O 0.32 -0.77 -2.81; N -3.03 0.47 0.19; N -1.75 1.20 -2.33; Ti 0.13 1.06 3.02"}, "moving_most_across_the_top": "the guest", "at_the_end": {"neighbours": {"N": {"count": 1, "shortest_Å": 2.03, "mean_Å": 2.03}, "O": {"count": 2, "shortest_Å": 1.8, "mean_Å": 1.92}, "Ti": {"count": 7, "shortest_Å": 2.51, "mean_Å": 2.97}}, "charge_e": 0.88, "volume_Å³": 3.2, "moment_μB": 0.0, "cell's_moment_μB": 1.4}, "jump_Å": 3.75, "neighbours_left_behind": 9, "other_atoms_that_moved_over_1_Å": [], "band": [[0.0, 0.0], [0.7, 0.17], [1.2, 0.41], [1.8, 0.49], [2.4, 0.36], [2.9, -0.04], [3.4, -0.44], [3.8, -0.56]], "other_bands'_tops_eV": ["0.49", "0.59", "0.59", "1.30 (unfinished)"], "moved_with_spin": false, "rise_in_the_cell's_pressure_from_start_to_top_GPa": 0.6}}, {"cell": 2, "solution_energy_eV": {"r²SCAN": -0.81, "PBEsol": -0.87, "RPBE": -0.59}, "barrier_eV": {"r²SCAN": 0.7, "PBEsol": 0.67, "RPBE": 0.65}, "top_over_the_element_eV": {"r²SCAN": -0.11, "PBEsol": -0.21, "RPBE": 0.06}, "end_over_start_eV": {"r²SCAN": 0.26, "PBEsol": 0.32, "RPBE": 0.2}, "log10_of_the_hop's_rate_per_s": {"100 °C": {"r²SCAN": 3.4, "PBEsol": 3.9, "RPBE": 4.1, "spread": 0.7}, "400 °C": {"r²SCAN": 7.9, "PBEsol": 8.2, "RPBE": 8.2, "spread": 0.3}}, "in_r²SCAN": {"start's_distance_from_the_void_Å": 0.3, "at_the_start": {"neighbours": {"N": {"count": 2, "shortest_Å": 2.21, "mean_Å": 2.22}, "O": {"count": 4, "shortest_Å": 1.94, "mean_Å": 2.1}, "Ti": {"count": 7, "shortest_Å": 2.65, "mean_Å": 2.82}}, "charge_e": 0.88, "volume_Å³": 2.8, "moment_μB": 0.0, "cell's_moment_μB": 0.5, "atoms_near": "O -1.18 0.32 -1.51; O 0.75 -1.85 0.21; O 1.24 1.23 -1.24; N -0.58 2.04 0.62; N -1.55 -0.71 1.45; O 0.96 0.41 2.08; Ti -1.06 1.02 2.21; Ti 0.21 -1.57 2.14; Ti 0.41 -0.06 -2.71; Ti 1.54 2.04 1.09; Ti -2.56 -0.99 -0.49; Ti -0.49 2.36 -1.40; Ti 3.07 0.37 -1.21; Ti 0.00 -3.21 -1.25; O -3.41 0.85 -0.06; O 2.33 -0.61 -2.65; N 0.06 -2.01 -2.97; N -1.97 -2.96 -0.49"}, "host_atoms_displaced_over_1_Å_at_the_start": {}, "rise_in_the_cell's_pressure_on_insertion_GPa": 0.38, "estimated_change_at_a_relaxed_volume_eV": {"solution_energy": 0.0, "barrier": 0.0}, "at_the_top": {"neighbours": {"O": {"count": 4, "shortest_Å": 1.8, "mean_Å": 2.04}, "Ti": {"count": 5, "shortest_Å": 2.59, "mean_Å": 2.74}}, "charge_e": 0.88, "volume_Å³": 3.1, "moment_μB": 0.0, "cell's_moment_μB": 0.7, "atoms_near": "O -0.63 -1.69 0.08; O -0.42 0.71 1.74; O -0.16 1.56 -1.46; O 2.08 -0.82 -0.42; Ti 0.09 2.45 0.82; Ti 1.77 0.88 -1.69; Ti -1.32 -1.23 1.91; Ti 1.11 -2.54 0.02; O 1.92 2.17 -0.17; O 1.32 -1.73 2.01; O 0.92 -0.27 -2.89; Ti -1.02 0.29 -2.93; N -1.99 2.47 0.38; O -2.64 0.72 -1.80; N -3.02 -0.37 1.24; Ti -2.44 1.36 1.90; Ti -1.39 -2.88 -1.49"}, "moving_most_across_the_top": "the guest", "at_the_end": {"neighbours": {"O": {"count": 4, "shortest_Å": 1.92, "mean_Å": 2.02}, "Ti": {"count": 7, "shortest_Å": 2.6, "mean_Å": 2.89}}, "charge_e": 0.89, "volume_Å³": 3.0, "moment_μB": 0.0, "cell's_moment_μB": 1.4}, "jump_Å": 3.11, "neighbours_left_behind": 9, "other_atoms_that_moved_over_1_Å": [], "band": [[0.0, 0.0], [0.4, 0.2], [1.0, 0.58], [1.5, 0.71], [1.8, 0.68], [2.4, 0.43], [2.8, 0.32], [3.1, 0.26]], "other_bands'_tops_eV": ["0.71", "1.26", "2.18 (unfinished)"], "moved_with_spin": false, "rise_in_the_cell's_pressure_from_start_to_top_GPa": -0.05}}, {"cell": 2, "solution_energy_eV": {"r²SCAN": -0.71, "PBEsol": -0.8, "RPBE": -0.51}, "barrier_eV": {"r²SCAN": 0.4, "PBEsol": 0.39, "RPBE": 0.39}, "top_over_the_element_eV": {"r²SCAN": -0.3, "PBEsol": -0.41, "RPBE": -0.12}, "end_over_start_eV": {"r²SCAN": 0.13, "PBEsol": 0.21, "RPBE": 0.09}, "log10_of_the_hop's_rate_per_s": {"100 °C": {"r²SCAN": 7.4, "PBEsol": 7.6, "RPBE": 7.7, "spread": 0.3}, "400 °C": {"r²SCAN": 10.1, "PBEsol": 10.2, "RPBE": 10.2, "spread": 0.1}}, "host_settled_by_eV": {"r²SCAN": 0.09}, "in_r²SCAN": {"start's_distance_from_the_void_Å": 0.5, "at_the_start": {"neighbours": {"N": {"count": 2, "shortest_Å": 2.15, "mean_Å": 2.15}, "O": {"count": 3, "shortest_Å": 1.9, "mean_Å": 1.99}, "Ti": {"count": 6, "shortest_Å": 2.5, "mean_Å": 2.72}}, "charge_e": 0.87, "volume_Å³": 2.8, "moment_μB": 0.0, "cell's_moment_μB": 0.5, "atoms_near": "O -0.80 -0.42 -1.67; O 0.70 0.16 1.87; O 0.93 -1.85 -0.04; N -1.92 0.68 0.68; N 1.84 0.77 -0.80; Ti 1.34 -0.96 -1.89; Ti -1.11 0.45 2.37; Ti 0.54 -1.83 1.92; Ti 2.42 0.71 1.05; Ti -1.39 2.42 -0.31; Ti -2.78 -0.30 -0.79; O 0.13 2.91 -1.41; O -0.52 2.87 1.41; N -1.32 -1.63 2.62; Ti 1.37 1.77 -2.50"}, "host_atoms_displaced_over_1_Å_at_the_start": {}, "rise_in_the_cell's_pressure_on_insertion_GPa": 0.65, "estimated_change_at_a_relaxed_volume_eV": {"solution_energy": 0.0, "barrier": 0.0}, "at_the_top": {"neighbours": {"N": {"count": 1, "shortest_Å": 2.09, "mean_Å": 2.09}, "O": {"count": 2, "shortest_Å": 1.85, "mean_Å": 1.87}, "Ti": {"count": 6, "shortest_Å": 2.49, "mean_Å": 2.83}}, "charge_e": 0.88, "volume_Å³": 3.0, "moment_μB": 0.0, "atoms_near": "O -0.08 0.49 -1.78; O 1.67 -0.89 -0.09; N -1.21 1.61 0.55; Ti -2.16 0.70 -1.02; Ti 1.36 -0.86 1.95; N -0.56 -0.63 2.42; O -2.50 -0.86 0.22; O 1.53 1.11 1.88; Ti -0.31 1.49 2.20; Ti 2.03 0.07 -1.95; Ti 1.24 -2.94 -0.20; O 0.16 -2.54 -2.00; Ti -0.34 -0.92 -3.11; N 2.68 1.78 -0.96; Ti -0.60 3.30 -0.41; O -0.70 -3.37 0.40; Ti -2.59 -0.72 2.34"}, "moving_most_across_the_top": "the guest", "at_the_end": {"neighbours": {"O": {"count": 4, "shortest_Å": 1.92, "mean_Å": 2.01}, "Ti": {"count": 7, "shortest_Å": 2.61, "mean_Å": 2.88}}, "charge_e": 0.89, "volume_Å³": 3.0, "moment_μB": 0.0, "cell's_moment_μB": 0.8}, "jump_Å": 2.9, "neighbours_left_behind": 8, "other_atoms_that_moved_over_1_Å": [], "band": [[0.0, 0.0], [0.6, 0.23], [1.2, 0.39], [1.7, 0.33], [2.2, 0.26], [2.5, 0.17], [2.9, 0.11]], "other_bands'_tops_eV": ["0.41", "0.48", "0.48", "0.48", "0.48"], "moved_with_spin": false, "rise_in_the_cell's_pressure_from_start_to_top_GPa": -0.18}}, {"cell": 3, "solution_energy_eV": {"r²SCAN": -1.24, "PBEsol": -1.37, "RPBE": -1.11}, "barrier_eV": {"r²SCAN": 1.04, "PBEsol": 1.03, "RPBE": 1.08}, "top_over_the_element_eV": {"r²SCAN": -0.2, "PBEsol": -0.33, "RPBE": -0.03}, "end_over_start_eV": {"r²SCAN": 0.57, "PBEsol": 0.61, "RPBE": 0.66}, "log10_of_the_hop's_rate_per_s": {"100 °C": {"r²SCAN": -1.2, "PBEsol": -1.1, "RPBE": -1.7, "spread": 0.6}, "400 °C": {"r²SCAN": 5.3, "PBEsol": 5.4, "RPBE": 5.1, "spread": 0.3}}, "in_r²SCAN": {"start's_distance_from_the_void_Å": 1.4, "at_the_start": {"neighbours": {"O": {"count": 4, "shortest_Å": 1.86, "mean_Å": 1.94}, "Ti": {"count": 5, "shortest_Å": 2.59, "mean_Å": 2.87}}, "charge_e": 0.89, "volume_Å³": 2.9, "moment_μB": 0.0, "cell's_moment_μB": 1.0, "atoms_near": "O -0.81 0.96 1.37; O 1.70 -0.18 -0.81; O 0.06 -1.50 1.33; O -0.96 0.65 -1.65; Ti 1.31 -2.23 -0.26; Ti -1.60 2.11 -0.18; O -0.39 -2.44 -1.33; Ti -1.33 -0.61 2.50; Ti -1.48 -1.15 -2.31; Ti 2.02 2.46 -0.43; O -2.64 -1.76 -0.62; N 0.27 3.23 0.23; O 2.67 1.47 1.18; Ti 1.55 -1.76 2.48; Ti -0.22 2.65 2.17; O 0.49 -0.74 -3.33; Ti 3.53 -0.03 0.14; N -3.40 1.03 -0.28"}, "host_atoms_displaced_over_1_Å_at_the_start": {}, "rise_in_the_cell's_pressure_on_insertion_GPa": 0.86, "estimated_change_at_a_relaxed_volume_eV": {"solution_energy": -0.02, "barrier": 0.01}, "at_the_top": {"neighbours": {"O": {"count": 3, "shortest_Å": 1.76, "mean_Å": 1.8}, "Ti": {"count": 5, "shortest_Å": 2.61, "mean_Å": 2.69}}, "charge_e": 0.87, "volume_Å³": 2.9, "moment_μB": 0.0, "cell's_moment_μB": 0.9, "atoms_near": "O 1.28 0.32 1.17; O -1.52 0.24 -0.94; O 0.81 -0.49 -1.58; Ti -2.53 -0.32 0.54; Ti 2.57 -0.20 -0.53; Ti -0.07 1.33 2.35; Ti -0.34 0.75 -2.63; Ti -0.18 -2.22 -1.65; N -1.96 -2.19 0.33; O 0.47 2.78 1.12; N 2.39 -2.26 -0.04; O 0.23 2.54 -2.11; Ti -1.46 -2.06 2.50; Ti 2.78 0.07 2.26; N -0.50 -0.62 3.51"}, "moving_most_across_the_top": "the guest", "at_the_end": {"neighbours": {"N": {"count": 1, "shortest_Å": 2.05, "mean_Å": 2.05}, "O": {"count": 2, "shortest_Å": 1.79, "mean_Å": 1.81}, "Ti": {"count": 8, "shortest_Å": 2.62, "mean_Å": 2.85}}, "charge_e": 0.87, "volume_Å³": 2.9, "moment_μB": 0.0, "cell's_moment_μB": 1.5}, "jump_Å": 3.58, "neighbours_left_behind": 6, "other_atoms_that_moved_over_1_Å": [], "band": [[0.0, 0.0], [0.4, 0.18], [1.2, 0.2], [1.6, 0.73], [2.2, 1.01], [2.7, 0.95], [3.2, 0.83], [3.5, 0.76], [3.5, 0.78], [3.6, 0.58]], "other_bands'_tops_eV": ["1.22", "2.46 (unfinished)"], "moved_with_spin": false, "rise_in_the_cell's_pressure_from_start_to_top_GPa": -0.49}}, {"cell": 3, "solution_energy_eV": {"r²SCAN": -0.08, "PBEsol": -0.35, "RPBE": -0.15}, "barrier_eV": {"r²SCAN": 0.58, "PBEsol": 0.61, "RPBE": 0.73}, "top_over_the_element_eV": {"r²SCAN": 0.49, "PBEsol": 0.25, "RPBE": 0.58}, "end_over_start_eV": {"r²SCAN": -0.33, "PBEsol": -0.19, "RPBE": -0.08}, "log10_of_the_hop's_rate_per_s": {"100 °C": {"r²SCAN": 5.1, "PBEsol": 4.7, "RPBE": 3.0, "spread": 2.1}, "400 °C": {"r²SCAN": 8.8, "PBEsol": 8.6, "RPBE": 7.7, "spread": 1.1}}, "in_r²SCAN": {"start's_distance_from_the_void_Å": 0.5, "at_the_start": {"neighbours": {"N": {"count": 3, "shortest_Å": 1.91, "mean_Å": 2.01}, "O": {"count": 2, "shortest_Å": 2.1, "mean_Å": 2.22}, "Ti": {"count": 8, "shortest_Å": 2.54, "mean_Å": 2.72}}, "charge_e": 0.85, "volume_Å³": 2.8, "moment_μB": 0.0, "cell's_moment_μB": 0.3, "atoms_near": "N -0.59 -0.81 -1.62; N 1.32 -1.54 -0.15; N 1.13 0.33 1.71; O -1.40 1.47 -0.53; O -0.80 -1.58 1.52; Ti 2.54 0.14 0.00; Ti -1.09 0.28 2.35; Ti -2.48 -0.43 -0.77; Ti -0.38 -2.60 -0.52; Ti -0.81 0.97 -2.41; Ti 1.05 -1.70 1.90; Ti 1.09 2.32 1.27; Ti 1.47 -1.34 -2.21; N -2.78 0.11 1.16; N -0.86 2.26 2.15; O 0.48 2.59 -2.03; O -2.53 -2.36 -0.09; N 2.87 0.21 -1.93; N 2.67 2.25 -0.03"}, "host_atoms_displaced_over_1_Å_at_the_start": {}, "rise_in_the_cell's_pressure_on_insertion_GPa": 1.03, "estimated_change_at_a_relaxed_volume_eV": {"solution_energy": -0.02, "barrier": 0.02}, "at_the_top": {"neighbours": {"N": {"count": 1, "shortest_Å": 2.26, "mean_Å": 2.26}, "O": {"count": 2, "shortest_Å": 1.88, "mean_Å": 2.03}, "Ti": {"count": 6, "shortest_Å": 2.36, "mean_Å": 2.75}}, "charge_e": 0.87, "volume_Å³": 3.1, "moment_μB": 0.0, "cell's_moment_μB": 0.4, "atoms_near": "O -0.18 1.44 -1.20; O -2.12 0.44 0.19; N -1.10 -1.84 -0.72; Ti -1.59 -0.20 -1.74; N 2.01 1.13 0.83; Ti 2.01 -1.03 0.96; N 2.22 -0.88 -1.03; Ti 0.50 1.31 2.21; N 0.58 -0.71 2.65; N 0.81 -2.60 0.78; Ti 0.89 -2.45 -1.32; Ti -1.72 2.38 -0.14; N -0.20 2.91 1.03; Ti 1.31 2.88 -0.36; Ti -3.01 -1.50 0.13; N -1.48 1.20 2.96; O -0.85 0.23 -3.46; Ti -1.63 -0.82 3.10"}, "moving_most_across_the_top": "the guest", "at_the_end": {"neighbours": {"N": {"count": 2, "shortest_Å": 1.83, "mean_Å": 2.12}, "O": {"count": 2, "shortest_Å": 1.76, "mean_Å": 1.83}, "Ti": {"count": 7, "shortest_Å": 2.59, "mean_Å": 2.71}}, "charge_e": 0.85, "volume_Å³": 2.7, "moment_μB": 0.0, "cell's_moment_μB": 1.0}, "jump_Å": 3.17, "neighbours_left_behind": 10, "other_atoms_that_moved_over_1_Å": [], "band": [[0.0, 0.0], [0.0, -0.01], [0.6, 0.2], [1.5, 0.57], [2.1, 0.32], [2.7, -0.11], [3.2, -0.32]], "band's_warnings": ["neb_end_point"], "other_bands'_tops_eV": ["0.57", "0.59", "1.12 (unfinished)"], "moved_with_spin": false, "rise_in_the_cell's_pressure_from_start_to_top_GPa": -0.87}}], "run_times": ["a search for paths on the learned potential PET-MAD-S 1.6 (121 atoms): 2,874 s on 16 vCPUs (AMD EPYC).", "r²SCAN relaxations and elastic bands in our DFT code, for a guest in a void, 19 runs (121 atoms): 25 to 71 s each on one H100.", "searches for saddles and their ends with a learned potential, and not DFT, 9 runs (121 atoms): 27 to 144 s each on one shared H100.", "a search for paths on the learned potential PET-MAD-S 1.6, 3 runs (121 atoms): 1,525 to 2,594 s each on 4 vCPUs (AMD EPYC, AMD EPYC 9755, Intel Xeon).", "searches for lower electronic states, and single points in r²SCAN, PBEsol and RPBE, in our DFT code, 8 runs (120 to 121 atoms): 38 to 249 s each on one H100.", "r²SCAN relaxation of an element's crystal in our DFT code (1 atoms): 8 s on 8 vCPUs (AMD EPYC).", "PBEsol relaxation of an element's crystal in our DFT code (1 atoms): 7 s on 8 vCPUs (AMD EPYC).", "RPBE relaxation of an element's crystal in our DFT code (1 atoms): 6 s on 8 vCPUs (AMD EPYC).", "searches for lower electronic states, and single points in r²SCAN, PBEsol and RPBE, in our DFT code, 3 runs (120 atoms): 40 to 101 s each on one H200."]}